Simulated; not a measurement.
{"formula": "Mn(OH)2", "space_group": "P-3m1", "property": "infrared spectrum", "method": {"name": "r²SCAN+U+rVV10 (U = 1.7 eV on Mn), from the harmonic vibrations at Γ and the Born charges, with those charges from Berry phases, and with the electronic permittivity in HSE06", "program": "dft", "known_error": "In our tests of r²SCAN on 200 measured infrared and Raman lines of 41 crystals, half of the frequencies were within 1.6% and nine in ten within 7%, soft ones worst, but no intensity was compared with a measurement; none of those tests was on a magnet."}, "notes": ["In our tests HSE06's electronic permittivity was 5% below the measured one in MnO, and 7 to 25% below PBEsol+U's in four oxides.", "By symmetry, the optical modes are 2A1g + 2Eg, seen in Raman spectra alone; and 2A2u + 2Eu, seen in infrared spectra alone.", "Only a few kinds of bond are examined in naming a mode's motion, so it may also stretch others.", "The magnetic order has less symmetry than the atoms, and the modes are averaged over its domains, so any splitting that it causes is left out.", "The lines are at their harmonic, transverse frequencies. Stability away from Γ wasn't calculated. Intensities are areas, averaged over directions and for a mole of the formula as it's written. A relative one has the largest as 100, and is null where symmetry forbids the line. Brackets give the direction of the field that is absorbed. Only the main shares of the kinetic energy are given.", "Harmonic stretches of bonds to H lie several per cent above the real ones.", "The remaining notes are on the crystal's structure and ground state.", "In our tests on oxides of divalent Mn or Ni, the gap in r²SCAN with a U was mostly too narrow, by up to 1.8 eV.", "r²SCAN+U+rVV10 can choose the wrong magnetic order, or give one to a crystal that really has none."], "structure": {"cell": {"a": 3.316, "c": 4.593}, "sites": [["Mn", "1a", 0, 0, 0], ["O", "2d", "1/3", "2/3", 0.2344], ["H", "2d", "1/3", "2/3", 0.4444]], "relaxed_in": "r²SCAN+U+rVV10 (U = 1.7 eV on Mn)", "starting_structure": "a calculated one from the Materials Project"}, "values": {"infrared_active_lines": 4, "strongest_line_cm-1": 416, "its_intensity_km_per_mol": 936, "total_intensity_km_per_mol": 2111, "highest_polar_longitudinal_frequency_cm-1": 3782, "lines": [{"frequency_cm-1": 249, "symmetry": "Eg", "relative_intensity": null, "raman_active": true, "kinetic_energy": "O 98%", "motion": "shifts OH groups"}, {"frequency_cm-1": 269, "symmetry": "Eu (⊥ c)", "relative_intensity": 60, "raman_active": false, "kinetic_energy": "O 58%, Mn 38%", "motion": "shifts OH groups"}, {"frequency_cm-1": 340, "symmetry": "A2u (∥ c)", "relative_intensity": 20, "raman_active": false, "kinetic_energy": "O 58%, Mn 38%", "motion": "shifts OH groups"}, {"frequency_cm-1": 416, "symmetry": "Eu (⊥ c)", "relative_intensity": 100, "raman_active": false, "kinetic_energy": "H 94%", "motion": "turns OH groups"}, {"frequency_cm-1": 416, "symmetry": "A1g", "relative_intensity": null, "raman_active": true, "kinetic_energy": "O 94%", "motion": "shifts OH groups"}, {"frequency_cm-1": 833, "symmetry": "Eg", "relative_intensity": null, "raman_active": true, "kinetic_energy": "H 98%", "motion": "turns OH groups"}, {"frequency_cm-1": 3726, "symmetry": "A1g", "relative_intensity": null, "raman_active": true, "kinetic_energy": "H 94%", "motion": "stretches O–H"}, {"frequency_cm-1": 3759, "symmetry": "A2u (∥ c)", "relative_intensity": 46, "raman_active": false, "kinetic_energy": "H 94%", "motion": "stretches O–H"}]}, "ground_state": {"method": "r²SCAN+U+rVV10", "program": "dft", "energy_above_hull_meV_per_atom": 0, "magnetic_order": "antiferromagnetic"}, "notes_on_the_results": {"notes": ["The Born charges, as means over directions and each element's atoms, are 2.29 for Mn, −1.55 for O and 0.40 for H."]}, "run_times": {"this_property": ["r²SCAN+U+rVV10 finite-difference Γ-point phonons with their ground state (20 atoms, 90 k-points, spin-polarised): 2.8 min on 16 vCPUs (Intel Xeon).", "r²SCAN+U+rVV10 single point with Berry-phase polarisation, 16 runs (20 atoms, 5×5×5 k-mesh, spin-polarised): 8 to 21 s each on 16 vCPUs, summing to 4.6 min.", "HSE06 single point (20 atoms, 24 k-points, spin-polarised): 20 s on 16 vCPUs (AMD EPYC).", "HSE06 DFPT permittivity and Born charges with their ground state (20 atoms, 24 k-points, further k-points of its own for the field's response, spin-polarised): 3.8 min on 16 vCPUs (AMD EPYC).", "Together these used 3.1 vCPU-hours."]}}